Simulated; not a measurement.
{"material": "amorphous Zr₉₂Al₈ oxynitride with 41% N", "family": "amorphous high-κ oxides", "design": {"base": "Zr", "second": "Al", "second_percent": 8, "third": null, "third_percent": 0, "fourth": null, "fourth_percent": 0, "nitrogen": 41}, "nominal_atomic_percent": {"Al": 3.05, "N": 25.39, "O": 36.54, "Zr": 35.03}, "method": "One cell of this glass, which learned potentials quenched from the melt and DFT then relaxed. One cell's values scatter about the glass's. Springs kept the hot anions from pairing. So fast a quench leaves more disorder than a real glass has, and the composition may really crystallise or unmix. VASP then calculated the cells in r²SCAN+rVV10 at one k-point, without spin. A cell counts as relaxed if no force is over 0.15 eV/Å. A learned potential proposes how the ions follow a strain or a field, and directions in which it slides are pinned. That can leave one cell's modulus a fifth too high. The moduli are Voigt's averages, an upper bound. Neighbours are counted within 1.32 times the cation's usual distance to its three nearest anions, and their means are over the cations. The mean bond length averages each kind of bond's median. The formation energy is from the elements' crystals and molecules, whose runs had their own cutoff and k-meshes, with no correction. The electrons' responses are plain r²SCAN's. The spectrum is of independent electrons on a finer mesh, with the empty bands raised by HSE06's shift. Tauc's line is fitted where α is 30,000 to 200,000 per cm, and no gap is given where it ends well below the cells' lowest transitions. The index is at 633 nm, from ε∞ in a finite field, with that spectrum's dispersion.", "check_against_measurements": {"summary": "Against measurements on dense films and bulk glasses of oxides and oxynitrides, this method's mean error, and its root-mean-square error in a change, were: density 1% low and 5% (45 cases); Young's modulus 18% low and 21% (29 cases); index 1% high and 3% (34 cases); dielectric constant κ 3% low and 37% (76 cases); Tauc gap 13% low and 23% (31 cases, and 1 with no value). Over amorphous materials of all sorts, they were 1% high and 2% for 50 bond lengths, and 1% high and 13% for 53 coordination numbers. No formation energy or thermal conductivity was compared.", "properties": {"density": {"bar": "met", "least_change_taken_as_resolved": "12%"}, "Young's modulus": {"bar": "missed, with an error in a change of 21% (23% among films), against a bar of 11% and 64% for predicting no change", "least_change_taken_as_resolved": "26%"}, "refractive index": {"bar": "missed, with an error in a change of 4.1% among films, against a bar of 3.5% and 19% for predicting no change", "least_change_taken_as_resolved": "7%"}, "dielectric constant κ": {"bar": "missed, with an error in a change of 37% (45% among films), against a bar of 15% and 90% for predicting no change", "least_change_taken_as_resolved": "57%"}, "Tauc gap": {"bar": "missed, with an error in a change of 23%, against a bar of 9% and 39% for predicting no change", "least_change_taken_as_resolved": "26%"}, "mean bond length": {"bar": "missed, with an error in a change of 2.7% among films, against a bar of 2% and 22% for predicting no change", "least_change_taken_as_resolved": "4%"}, "mean coordination number": {"bar": "missed, with an error in a change of 13% (15% among films), against a bar of 10% and 69% for predicting no change", "least_change_taken_as_resolved": "17%"}}}, "known_limit": "In the comparison with measurements, five of nine films with much La or Zr had a calculated κ of 1.6 to 1.8 times the measured one, though two of LaLuO₃ had a third too little. So a rise in κ that comes from adding either may not be real.", "atoms_in_the_cell": {"Al": 3, "N": 25, "O": 35, "Zr": 34}, "density_g_per_cm3": 5.413, "youngs_modulus_gpa": 158.687, "mean_coordination": 5.811, "mean_bond_length_angstrom": 2.146, "formation_energy_ev_per_atom": -2.736, "static_dielectric_constant": 30.014, "refractive_index": 2.502, "tauc_gap_ev": 3.322, "bulk_modulus_gpa": 146.346, "shear_modulus_gpa": 60.142, "electronic_dielectric_constant": 5.85, "hse06_gap_between_levels_at_gamma_ev": 3.234, "failures": [], "structure_from_the_learned_potential": {"cubic_cell_side_angstrom": 10.786, "positions_angstrom": {"Al": [[9.823, 3.11, 7.736], [8.97, 4.701, 5.23], [0.749, 10.219, 3.928]], "N": [[8.468, 3.483, 6.596], [10.628, 9.455, 2.513], [5.929, 2.256, 7.282], [0.813, 9.295, 5.632], [4.362, 6.307, 3.458], [9.83, 6.616, 2.653], [6.719, 6.374, 0.407], [1.589, 8.712, 10.735], [10.465, 3.758, 4.395], [6.235, 7.801, 5.669], [6.317, 3.906, 9.481], [4.939, 10.002, 6.658], [3.277, 2.738, 7.964], [3.159, 0.426, 1.139], [10.63, 1.41, 7.312], [1.871, 4.238, 2.41], [2.634, 1.173, 5.325], [6.684, 3.854, 1.401], [6.402, 9.02, 0.23], [9.39, 3.469, 9.446], [10.475, 0.85, 4.604], [7.134, 7.139, 2.938], [8.925, 1.179, 1.096], [5.401, 3.824, 4.687], [7.766, 0.038, 6.567]], "O": [[4.102, 6.729, 0.673], [2.757, 3.856, 5.568], [9.204, 9.014, 0.342], [9.374, 6.321, 0.062], [5.602, 1.02, 4.674], [3.671, 5.252, 9.35], [1.755, 6.53, 7.98], [9.536, 3.87, 1.477], [4.639, 0.319, 9.309], [6.988, 1.127, 9.889], [9.914, 6.269, 5.768], [3.826, 8.44, 8.966], [5.823, 0.981, 1.936], [7.492, 9.92, 2.978], [7.718, 6.241, 8.41], [7.924, 1.978, 3.802], [6.867, 8.591, 8.256], [0.775, 3.744, 7.449], [3.182, 8.056, 6.026], [8.636, 8.865, 5.136], [1.753, 6.263, 4.923], [3.911, 2.514, 2.904], [4.852, 5.607, 7.023], [7.858, 4.677, 3.753], [9.852, 8.435, 7.489], [1.646, 7.224, 2.518], [1.065, 0.625, 10.198], [1.393, 3.201, 10.321], [4.892, 9.171, 3.297], [2.494, 9.846, 3.713], [7.555, 5.684, 5.977], [2.24, 10.771, 8.109], [0.694, 1.469, 2.067], [1.14, 6.035, 0.042], [4.099, 3.106, 0.185]], "Zr": [[2.7, 7.038, 9.999], [7.9, 2.784, 10.687], [0.155, 7.63, 1.016], [4.289, 2.338, 5.913], [4.827, 7.848, 7.209], [7.382, 1.878, 5.829], [3.472, 4.445, 3.747], [0.554, 5.488, 3.45], [8.097, 5.569, 1.829], [10.631, 4.494, 10.698], [3.992, 0.324, 2.908], [2.79, 10.169, 6.302], [10.555, 10.728, 0.841], [2.404, 2.52, 1.263], [6.298, 10.574, 8.145], [0.887, 2.377, 5.562], [6.19, 2.738, 3.032], [6.734, 4.532, 7.585], [8.903, 8.446, 3.215], [1.434, 1.894, 8.644], [9.789, 2.24, 2.985], [2.96, 7.759, 3.88], [5.233, 4.911, 0.129], [0.662, 7.4, 6.471], [2.848, 10.198, 10.102], [7.224, 10.67, 1.061], [8.127, 7.485, 6.76], [2.847, 4.779, 7.562], [4.886, 2.313, 9.222], [6.432, 9.697, 4.887], [9.925, 10.424, 6.376], [6.215, 5.985, 4.428], [7.79, 7.661, 10.081], [5.599, 7.776, 1.648]]}}, "structure_relaxed_by_dft": {"cubic_cell_side_angstrom": 10.788, "positions_angstrom": {"Al": [[9.835, 3.121, 7.729], [8.972, 4.705, 5.228], [0.733, 10.205, 3.916]], "N": [[8.474, 3.488, 6.595], [10.605, 9.458, 2.487], [5.943, 2.208, 7.294], [0.787, 9.271, 5.609], [4.368, 6.294, 3.457], [9.832, 6.624, 2.64], [6.719, 6.388, 0.432], [1.605, 8.692, 10.716], [10.454, 3.753, 4.387], [6.24, 7.806, 5.69], [6.316, 3.91, 9.495], [4.923, 9.99, 6.656], [3.29, 2.737, 7.98], [3.164, 0.406, 1.144], [10.612, 1.421, 7.307], [1.86, 4.201, 2.435], [2.633, 1.185, 5.337], [6.69, 3.86, 1.393], [6.417, 9.027, 0.241], [9.363, 3.508, 9.421], [10.497, 0.855, 4.604], [7.14, 7.15, 2.967], [8.93, 1.181, 1.08], [5.4, 3.808, 4.688], [7.762, 0.035, 6.54]], "O": [[4.098, 6.748, 0.685], [2.771, 3.862, 5.591], [9.278, 9.034, 0.232], [9.366, 6.328, 0.058], [5.598, 1.012, 4.67], [3.702, 5.254, 9.356], [1.751, 6.507, 8.004], [9.519, 3.865, 1.444], [4.628, 0.321, 9.299], [6.977, 1.135, 9.896], [9.921, 6.267, 5.76], [3.842, 8.422, 8.98], [5.807, 0.978, 1.941], [7.481, 9.908, 2.97], [7.724, 6.255, 8.429], [7.924, 1.983, 3.793], [6.881, 8.612, 8.261], [0.782, 3.735, 7.443], [3.155, 8.04, 6.047], [8.638, 8.874, 5.156], [1.759, 6.262, 4.918], [3.902, 2.511, 2.896], [4.875, 5.601, 7.032], [7.853, 4.684, 3.766], [9.864, 8.448, 7.501], [1.641, 7.237, 2.528], [1.118, 0.649, 10.215], [1.378, 3.215, 10.312], [4.872, 9.17, 3.323], [2.482, 9.851, 3.734], [7.568, 5.697, 5.988], [2.226, 10.758, 8.098], [0.68, 1.451, 2.056], [1.14, 6.037, 0.073], [4.095, 3.109, 0.193]], "Zr": [[2.698, 7.016, 10.001], [7.912, 2.804, 10.678], [0.15, 7.647, 0.997], [4.297, 2.331, 5.926], [4.812, 7.843, 7.222], [7.391, 1.88, 5.823], [3.479, 4.432, 3.756], [0.553, 5.496, 3.447], [8.104, 5.574, 1.838], [10.617, 4.515, 10.679], [3.977, 0.328, 2.93], [2.784, 10.167, 6.289], [10.564, 10.737, 0.806], [2.387, 2.513, 1.252], [6.291, 10.604, 8.127], [0.876, 2.391, 5.552], [6.187, 2.734, 3.019], [6.795, 4.541, 7.622], [8.911, 8.445, 3.245], [1.448, 1.892, 8.631], [9.786, 2.223, 2.978], [2.958, 7.761, 3.888], [5.223, 4.93, 0.146], [0.67, 7.388, 6.484], [2.866, 10.187, 10.103], [7.213, 10.699, 1.057], [8.129, 7.494, 6.768], [2.867, 4.785, 7.568], [4.903, 2.315, 9.254], [6.422, 9.685, 4.866], [9.923, 10.415, 6.398], [6.215, 5.992, 4.451], [7.801, 7.685, 10.079], [5.609, 7.783, 1.653]]}}, "run_times": ["melt and quench on the learned potential PET-MAD-S 1.6 (with VASP's single points, to correct its pressure), 6 runs (97 to 100 atoms): 6,490 to 10,380 s each on 4 vCPUs (AMD EPYC).", "r²SCAN+rVV10 relaxation in VASP, 6 runs (97 to 100 atoms): 478 to 1,102 s each on 16 vCPUs (AMD EPYC, Intel Xeon).", "r²SCAN response to a field in VASP, 4 runs (97 to 100 atoms): 1,044 to 2,534 s each on 16 vCPUs (AMD EPYC, Intel Xeon).", "r²SCAN+rVV10 force constants in VASP, 4 runs (97 to 100 atoms): 469 to 1,077 s each on 16 vCPUs (AMD EPYC, Intel Xeon).", "r²SCAN+rVV10 elastic constants in VASP, 6 runs (97 to 100 atoms): 580 to 1,134 s each on 16 vCPUs (AMD EPYC, Intel Xeon).", "HSE06 levels in VASP, 4 runs (97 to 100 atoms): 178 to 297 s each on 16 vCPUs (AMD EPYC, Intel Xeon).", "r²SCAN optical spectrum in VASP, 4 runs (97 to 100 atoms): 522 to 1,133 s each on 16 vCPUs (AMD EPYC, Intel Xeon)."]}